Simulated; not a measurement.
{"formula": "AgInTeSe", "space_group": "I2_12_12_1", "property": "point defect", "of": {"defect": "Te vacancy"}, "method": {"name": "HSE06 supercell at one k-point, with the atoms held where r²SCAN+rVV10 left them after a search in PBEsol, and corrected for its size", "program": "VASP 6.6.1, with our DFT code for the band gap and the permittivities, and pydefect 0.10.1 for the correction", "known_error": "Seven anion vacancies' levels were 0.5 eV from measured ones on average."}, "notes": ["Charges from +2 to −2 were calculated, in a supercell of 48 atoms whose images lie 11.8 Å apart. There, at one mean-value k-point, away from Γ, VASP relaxed 13 defect structures with PBEsol, and then, with r²SCAN+rVV10, the best at each charge that the defect held. A relaxation stops, often at its first step in the second functional, once it is predicted to gain under 4 meV more in the first or 8 meV in the second, and that gain is counted. One that runs out of steps may have up to 50 meV left. The size correction (after Kumagai and Oba) uses a static permittivity taken as 10.6 to 11.0 by axis. In our DFT code's perturbation theory with r²SCAN a polar vibration is too near zero in frequency to fix the permittivity, and that vibration is taken as real and very soft. That functional gives this crystal a direct gap of only 0.49 eV, so the permittivity is a rough one, from a coarse k-mesh that avoids the points of high symmetry.", "The remaining notes are on the crystal's structure and ground state.", "r²SCAN+rVV10 puts Cu's and Ag's filled d levels too high, so such a compound's gap is typically 0.6 to 1.1 eV too narrow, and can close.", "With spin–orbit coupling a gap in r²SCAN+rVV10 is usually too narrow, so it needn't be nearer the real one than the gap without."], "caution": "Some of these results are doubtful; see the notes after them.", "structure": {"cell": {"a": 6.239, "b": 6.37, "c": 12.242}, "sites": [["Ag", "4c", 0, 0.25, 0.1101], ["In", "4c", 0, 0.25, 0.6203], ["Te", "4a", 0.7618, 0, 0.25], ["Se", "4b", 0.25, 0.9871, 0]], "relaxed_in": "r²SCAN+rVV10", "starting_structure": "a calculated one from the Materials Project"}, "values": {"host_band_gap_eV": 0.95, "stable_charges": [2, 0], "further_charges_may_be_stable": true, "transition_levels": [{"charges": "+2/0", "above_valence_band_eV": 0.3, "below_conduction_band_eV": 0.65}]}, "ground_state": {"method": "r²SCAN+rVV10", "program": "our DFT code", "energy_above_hull_meV_per_atom": 11, "magnetic_order": "none"}, "notes_on_the_results": {"notes": ["VASP then ran HSE06 on six of the defect's structures and on the perfect cell, with the atoms held. Those are the states that were stable in r²SCAN or might become so, and the hybrid hasn't tested any other charge. The valence-band top is the perfect cell's highest level, moved by r²SCAN's step from its k-point to the true top, and the gap of 1.0 eV is HSE06's by our DFT code. These values leave out spin–orbit coupling, which narrows the ground state's gap by 0.13 eV.", "The study in r²SCAN has these doubts. At a charge of −1 the search missed a lower structure, that of the next charge, so its energy and levels aren't settled. That charge may be the lowest in mid-gap, so the energy there isn't settled. The hybrid ran only on its structures, so a level beside a charge of −1 isn't settled here either.", "As the Fermi level rises through the gap, the defect's charge goes from +2 to 0. (+2/0) lies 0.30 eV above the valence-band top and 0.65 eV below the conduction-band bottom. It takes more than one electron at once (negative U), and there the charge +1 lies 0.50 eV higher. No negative state was found to be stable in the gap (though the crossing (0/−2) lies only 0.10 eV inside the conduction band).", "Counting from the valence-band top, the study from r²SCAN+rVV10's energies, in the same gap, has (+2/0) at 0.17 eV; (0/−2) at 0.88 eV. Not all of that study's levels are settled.", "At a charge of +2, its 2 nearest Ag (at first 2.77 Å away) move about 0.6 Å outwards, and its 2 nearest In (at first 2.78 Å away) move about 0.8 Å outwards. At a charge of 0, its 2 nearest Ag (at first 2.77 Å away) move about 0.5 Å outwards, and its 2 nearest In (at first 2.78 Å away) move about 0.65 Å inwards."]}, "run_times": {"this_property": ["Our DFT code, r²SCAN single point, 2 runs (8 atoms): 9 s (36 k-points) and 19 s (147 k-points) on 4 vCPUs (AMD EPYC).", "Our DFT code, r²SCAN single point with band energies, 3 runs (8 atoms): from 8 s (75 k-points, bands at 4 k-points) to 33 s (96 k-points, bands at 95 k-points) on 4 vCPUs, summing to 52 s.", "Our DFT code, HSE06 single point with band energies (8 atoms, 75 k-points, bands at 1 k-point): 1.7 min on 16 vCPUs (AMD EPYC).", "Our DFT code, HSE06 single point (8 atoms, 75 k-points): 45 s on 16 vCPUs (AMD EPYC).", "Our DFT code, r²SCAN DFPT permittivity and Born charges with their ground state (8 atoms, 32 k-points): 5.5 min on 4 vCPUs (AMD EPYC).", "Our DFT code, r²SCAN DFPT Γ-point phonons with their ground state (8 atoms, 32 k-points): 12 min on 4 vCPUs (AMD EPYC 9R45).", "pydefect, finite-size charge corrections, 23 runs: 2 to 3 s each on 4 vCPUs, summing to 51 s.", "Its runs, timed or not, include those on the perfect crystal, and the semilocal search for the defect's structures."]}}